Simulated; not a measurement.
{"formula": "KCoIrS3", "space_group": "P2_1/m", "property": "relaxed structure and formation energy", "method": {"name": "r²SCAN", "program": "dft", "known_error": "On compounds other than oxides and halides in our tests, it missed measured formation enthalpies by 0.06 eV per atom and volumes by 1.6% on average. Its competing phases and elements may have used any of our builds. Put on one zero, their energies agreed within 0.13 meV per atom in nine of ten, but about one magnetic run in fifty ended in another state."}, "notes": ["A learned potential took the relaxation's first steps, and DFT finished it. No distortion of lower symmetry was looked for, except any that an order of spins or orbitals brings, so the crystal may be unstable against one.", "The values with spin–orbit coupling rest on a further run, with no atom moved and the spins started along c. All the others leave it out.", "The hull is built from a list of measured and predicted phases of these elements, in the same method. Most of those were relaxed by a learned potential and then loosely by DFT, which in a few left the potential's cell as it was.", "In our tests the cohesive energies of 22 transition metals missed by 0.4 eV per atom on average, and a compound carries its elements' errors in proportion.", "A label such as S1 counts that element's sites, in the structure's order.", "Our list of phases has no other structure of this formula, so none was compared.", "Its gap is called direct or indirect in the zone of the magnetic cell, which is twice as large as the crystal's primitive cell and folds its bands.", "r²SCAN's large moments can open a gap in a chalcogenide or pnictide of Fe, Co or Ni that is really a metal, as FeSe is, though a real gap may also be over twice as wide.", "r²SCAN can choose the wrong magnetic order, or give one to a crystal that really has none."], "caution": "Some of these results are doubtful; see the notes after them.", "values": {"formation_energy_eV_per_atom": -0.737, "energy_above_hull_meV_per_atom": 19, "cohesive_energy_eV_per_atom": 4.33, "band_gap_eV": 0.68, "gap_is_direct": false, "least_direct_gap_eV": 0.7, "density_g_per_cm3": 5.27, "volume_Å3_per_atom": 20.27, "magnetic_order": "antiferromagnetic", "kind_of_order_is_decided_in_this_method": true, "net_moment_μB_per_formula_unit": 0.0, "formation_energy_with_spin_orbit_eV_per_atom": -0.738, "band_gap_with_spin_orbit_eV": 0.66, "dimensions_of_bonding": 3, "is_polar": false, "nearest_neighbours_Å": {"Co–S": 2.23, "Ir–S": 2.37, "K–S": 3.16}, "neighbours": {"K": "8 S (7 at 3.16 to 3.36 and 1 at 3.94 Å), 2 K at 3.64 Å and 3 Co (2 at 3.77 and 1 at 3.79 Å) [1 more S at 4.67 Å]", "Co": "4 S (1 at 2.23, 2 at 2.28 and 1 at 2.34 Å), 2 Co at 2.58 Å and 2 Ir at 2.92 Å [CoS₄ tetrahedron, angles 106 to 112°]", "Ir": "6 S at 2.37 to 2.46 Å and 2 Co at 2.92 Å [IrS₆ octahedron, angles 82 to 100°]", "S1": "1 Co at 2.23 Å, 2 Ir at 2.45 Å and 3 K (2 at 3.24 and 1 at 3.36 Å)", "S2": "3 Ir (1 at 2.37 and 2 at 2.39 Å) and 2 K at 3.16 Å", "S3": "3 Co (2 at 2.28 and 1 at 2.34 Å), 1 Ir at 2.46 Å and 3 K (2 at 3.27 and 1 at 3.94 Å)"}, "shortest_distances_of_other_pairs_Å": {"Ir–Ir": 3.57, "K–Ir": 3.98}, "lowest_mixture_of_other_formulas": [{"formula": "K2Co3S4", "space_group": "P2/c", "share_of_atoms": 0.5, "formation_energy_eV_per_atom": -0.837, "structure_is_by_analogy": true}, {"formula": "KIr4S8", "space_group": "C2/m", "share_of_atoms": 0.361, "formation_energy_eV_per_atom": -0.664, "structure_is_from": "Alexandria"}, {"formula": "KIrS2", "space_group": "R-3m", "share_of_atoms": 0.111, "formation_energy_eV_per_atom": -0.877, "structure_is_from": "OQMD"}, {"formula": "Ir", "share_of_atoms": 0.028}], "energy_above_that_mixture_meV_per_atom": 19}, "structure": {"cell": {"a": 8, "b": 3.643, "c": 9.099, "beta": 113.45}, "sites": [["K", "2e", 0.2355, 0.25, 0.2568], ["Co", "2e", 0.0857, 0.25, 0.6026], ["Ir", "2e", 0.6744, 0.25, 0.1544], ["S", "2e", 0.1287, 0.25, 0.8602], ["S", "2e", 0.5279, 0.25, 0.8712], ["S", "2e", 0.7724, 0.25, 0.4469]], "relaxed_in": "r²SCAN", "before_relaxation": {"source": "a calculated one from the Alexandria database", "space_group": "P2_1/m", "cell": {"a": 8.084, "b": 3.659, "c": 9.007, "beta": 113.71}, "sites": [["K", "2e", 0.2329, 0.25, 0.2566], ["Co", "2e", 0.0858, 0.25, 0.6021], ["Ir", "2e", 0.6826, 0.25, 0.1569], ["S", "2e", 0.1277, 0.25, 0.8596], ["S", "2e", 0.5207, 0.25, 0.8664], ["S", "2e", 0.7915, 0.25, 0.4531]]}}, "notes_on_the_results": {"notes": ["Through its 4 S, Co shares edges with 2 Co and 2 Ir, and corners with 2 Co (Co–S–Co 106°) and 1 Ir. Through its 6 S, Ir shares edges with 2 Co and 4 Ir, and a corner with 1 Co. That count leaves out K.", "The formation energy is relative to bcc K, ferromagnetic fcc Co (lower in r²SCAN than its usual form), fcc Ir and orthorhombic S₈.", "In its magnetic order, a distortion strains the crystal by up to 0.8% and shifts atoms by up to 0.07 Å, which is averaged out in the structure that is given."]}, "run_times": {"relaxation_and_ground_state": ["The learned potential PET-OMat, first guess at the structure, which DFT may not use (12 atoms): 7 s on 4 vCPUs (AMD EPYC).", "r²SCAN single point, 2 runs (12 atoms): 15 s (144 k-points, light settings) and 45 s (40 k-points, spin-polarised) on 4 vCPUs (Intel Xeon).", "r²SCAN single point, 14 runs (spin-polarised): from 5 s (12 atoms, 144 k-points, light settings) to 54 s (24 atoms, 72 k-points, light settings) on 16 vCPUs, summing to 4.6 min.", "r²SCAN relaxation (12 atoms, 168 k-points, spin-polarised, 11 steps): 5.2 min on 16 vCPUs (Intel Xeon).", "r²SCAN relaxation, 3 runs: from 23 s (12 atoms, 72 k-points, spin-polarised, 7 steps) to 48 s (24 atoms, 36 k-points, spin-polarised, 7 steps) on 16 vCPUs, summing to 1.7 min.", "r²SCAN single point with band energies, 3 runs (24 atoms, spin-polarised): from 27 s (96 k-points, bands at 52 k-points) to 88 s (96 k-points, bands at 155 k-points) on 16 vCPUs, summing to 2.4 min.", "r²SCAN+SOC single point with band energies (24 atoms, 32 k-points, bands at 16 k-points): 37 s on 16 vCPUs (AMD EPYC).", "Together these used 3.9 vCPU-hours."]}}